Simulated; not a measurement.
{"formula": "BaZnSbF", "space_group": "P4/nmm", "property": "a calculation that gave no result", "of": {"calculation": "the study of a defect", "settings": {"put": "vacancy", "on": "Sb", "light": true}}, "method": {"name": "the study of a defect, for the crystal as relaxed in r²SCAN", "program": "dft"}, "caution": "The crystal's structure or ground state is in some doubt; see the notes after the results.", "structure": {"origin_choice": 2, "cell": {"a": 4.445, "c": 9.798}, "sites": [["Ba", "2c", 0.25, 0.25, 0.351], ["Zn", "2a", 0.75, 0.25, 0], ["Sb", "2c", 0.25, 0.25, 0.8349], ["F", "2b", 0.75, 0.25, 0.5]], "relaxed_in": "r²SCAN", "starting_structure": "a measured one from the Crystallography Open Database"}, "ground_state": {"method": "r²SCAN", "program": "dft", "energy_above_hull_meV_per_atom": 0, "magnetic_order": "none"}, "notes_on_the_results": {"notes": ["The permittivity, which a charged cell's correction needs, couldn't be calculated. The gap is narrow or closed in r²SCAN, and on a k-mesh that avoids the points of high symmetry neither that functional nor HSE06 gave a usable response to a field.", "The remaining notes are on the crystal's structure and ground state.", "The ground state's bands, in r²SCAN, touch or overlap only slightly, and that functional can close a real gap."]}, "run_times": {"this_calculation": ["r²SCAN single point (8 atoms, 75 k-points): 8 s on 4 vCPUs (AMD EPYC).", "HSE06 single point with band energies, 4 runs (8 atoms, 72 k-points): from 70 s (bands at 3 k-points) to 96 s (bands at 6 k-points) on 16 vCPUs (AMD EPYC), summing to 5.6 min.", "r²SCAN DFPT permittivity and Born charges with their ground state, stopped by an error (8 atoms, 75 k-points): 7 s on 16 vCPUs (AMD EPYC).", "HSE06 DFPT permittivity and Born charges with their ground state, with its SCF unconverged, 2 runs (8 atoms, 75 k-points): 36 to 72 s each on 32 vCPUs (AMD EPYC).", "Together these used 2.5 vCPU-hours."]}}